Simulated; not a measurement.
{"formula": "Zr2Ni", "space_group": "I4/mcm", "property": "phonon spectrum", "method": {"name": "harmonic phonons by finite displacements in r²SCAN", "program": "The DFT code for the forces and phonopy 4.13 for the interpolation, with our own scripts for the force constants and sums", "known_error": "In our tests on crystals that r²SCAN makes metals without moments, the entropy at 298 K was typically 2% from the measured one and at worst 13% too low (13 crystals), the highest optical frequency at Γ, without any longitudinal shift, typically 4% and at worst 14% (14), and the zone's boundary wasn't tested."}, "notes": ["The force constants are from frozen waves at 8 distinct wavevectors, on a superlattice that is at least 12 Å across.", "The electrons are smeared by 0.15 eV, which weakens any anomaly that comes from the Fermi surface.", "The sums over the modes are given whether or not the crystal survives to each temperature, and leave out anharmonicity, thermal expansion and the electrons' part.", "The k-points can move a metal's low modes far: in our tests a denser mesh raised one by half in one metal, and made a large imaginary one real in another.", "An instability that the Fermi surface causes between the calculated wavevectors could be missed, as could a weak one to a uniform strain.", "The Debye temperature is that of a Debye spectrum with the same mean frequency, and can lie far from the usual one, which rests on the sound waves.", "The dispersion's lines are in the reciprocal axes of the conventional cell, and run from Γ up to the wave that doubles the primitive cell. A point with * is interpolated, which is least sure for the lowest branches, and can make a real mode imaginary.", "Wavevectors q are in the reciprocal axes of the conventional cell. After ≡ comes the shortest equivalent one."], "values": {"has_imaginary_modes": false, "highest_frequency_cm-1": 207, "optical_frequencies_at_gamma_cm-1": [123, 123, 130, 134, 149, 149, 149, 149, 163, 173, 193, 193, 195, 195, 207], "frequencies_at_zone_boundary_cm-1": {"q = (1/2, 1/2, 0)": [52, 72, 84, 85, 132, 136, 137, 141, 150, 150, 152, 155, 164, 178, 180, 195, 200, 207], "q = (1/2, 0, 1/2)": [83, 83, 91, 91, 124, 124, 134, 134, 155, 155, 158, 158, 174, 174, 185, 185, 192, 192], "q = (0, 0, 1) ≡ (1, 0, 0)": [87, 95, 95, 104, 104, 118, 118, 121, 124, 142, 146, 174, 183, 183, 184, 184, 195, 202]}, "dispersion_cm-1": {"(ζ, 0, 0)": {"ζ = 0": [0, 0, 0, 123, 123, 130, 134, 149, 149, 149, 149, 163, 173, 193, 193, 195, 195, 207], "ζ = 1/4*": [21, 24, 59, 114, 121, 132, 137, 141, 146, 151, 155, 160, 170, 191, 193, 194, 195, 206], "ζ = 1/2*": [40, 54, 89, 117, 125, 125, 126, 133, 139, 153, 153, 164, 169, 186, 189, 192, 193, 205], "ζ = 3/4*": [62, 85, 93, 110, 112, 117, 120, 131, 134, 147, 151, 172, 174, 183, 185, 186, 194, 203], "ζ = 1": [87, 95, 95, 104, 104, 118, 118, 121, 124, 142, 146, 174, 183, 183, 184, 184, 195, 202]}, "(ζ, ζ, 0)": {"ζ = 0": [0, 0, 0, 123, 123, 130, 134, 149, 149, 149, 149, 163, 173, 193, 193, 195, 195, 207], "ζ = 1/8*": [14, 16, 43, 115, 123, 131, 136, 143, 148, 152, 153, 161, 171, 192, 194, 194, 195, 206], "ζ = 1/4*": [28, 34, 84, 105, 126, 128, 128, 141, 147, 153, 155, 161, 166, 189, 189, 195, 197, 206], "ζ = 3/8*": [43, 54, 93, 104, 119, 129, 135, 139, 149, 149, 153, 160, 171, 177, 185, 195, 199, 207], "ζ = 1/2": [52, 72, 84, 85, 132, 136, 137, 141, 150, 150, 152, 155, 164, 178, 180, 195, 200, 207]}, "(0, 0, ζ)": {"ζ = 0": [0, 0, 0, 123, 123, 130, 134, 149, 149, 149, 149, 163, 173, 193, 193, 195, 195, 207], "ζ = 1/4*": [34, 34, 73, 125, 125, 126, 135, 139, 147, 147, 154, 166, 175, 186, 186, 200, 200, 200], "ζ = 1/2*": [70, 70, 111, 114, 121, 129, 129, 131, 131, 149, 161, 172, 173, 173, 176, 186, 199, 199], "ζ = 3/4*": [97, 103, 103, 108, 108, 118, 118, 119, 122, 137, 167, 173, 176, 176, 189, 191, 191, 193], "ζ = 1": [87, 95, 95, 104, 104, 118, 118, 121, 124, 142, 146, 174, 183, 183, 184, 184, 195, 202]}}, "density_of_states": {"bin_width_cm-1": 20, "percent_of_modes": [0, 1, 3, 4, 7, 11, 18, 15, 13, 23, 2]}, "mean_frequency_cm-1": 143, "mean_frequency_by_element_cm-1": {"Zr": 134, "Ni": 161}, "debye_temperature_of_the_mean_frequency_K": 275, "widest_gap_cm-1": 0, "zero_point_energy_meV_per_atom": 26.6, "vibrational_free_energy_meV_per_atom": {"50 K": 26, "100 K": 22, "200 K": 1, "298 K": -31, "600 K": -174, "1000 K": -422}, "vibrational_entropy_J_per_K_mol_atoms": {"50 K": 3.5, "100 K": 12.5, "200 K": 26.8, "298 K": 36.1, "600 K": 53.1, "1000 K": 65.8}, "isochoric_heat_capacity_J_per_K_mol_atoms": {"50 K": 8.0, "100 K": 17.6, "200 K": 22.7, "298 K": 23.9, "600 K": 24.7, "1000 K": 24.8}, "isochoric_specific_heat_at_298_K_J_per_g_K": 0.297, "mean_on_site_force_constant_N_per_m": {"Zr": 105, "Ni": 95}, "rms_displacement_along_one_axis_at_298_K_Å": {"Zr": 0.089, "Ni": 0.091}, "rms_displacement_along_one_axis_at_0_K_Å": {"Zr": 0.04, "Ni": 0.045}, "rms_displacement_by_axis_at_298_K_Å": {"Zr": {"c": 0.084, "perpendicular to c": 0.092}, "Ni": {"c": 0.087, "perpendicular to c": 0.093}}}, "measured": ["Measured: Debye temperature 221 K (calorimetric, ac calorimetry).", "Measured: Debye temperature 216 K (CuAl2 type)."], "structure": {"cell": {"a": 6.473, "c": 5.246}, "sites": [["Zr", "8h", 0.1644, 0.6644, 0], ["Ni", "4a", 0, 0, 0.25]], "relaxed_in": "r²SCAN", "starting_structure": "a measured one from the Crystallography Open Database"}, "ground_state": {"method": "r²SCAN", "program": "dft", "energy_above_hull_meV_per_atom": 0, "magnetic_order": "none"}, "notes_on_the_results": {"notes": ["The zone's boundary is listed only where a wave doubles the cell. The softest mode there has 100% of its kinetic energy on Zr, and moves the atoms mostly perpendicular to c. Zr moves furthest.", "The spectrum has no gap wider than 6 cm⁻¹."]}, "run_times": {"this_property": ["r²SCAN single point (6 atoms, 768 k-points): 11 s on 4 vCPUs (AMD EPYC).", "r²SCAN single point, 28 runs: from 13 s (6 atoms, 768 k-points) to 3.5 min (36 atoms, 128 k-points) on 16 vCPUs, summing to 33 min.", "phonopy, phonon spectrum and thermal properties from given force constants (6 atoms): 2 s on 4 vCPUs (AMD EPYC).", "phonopy, phonon density of states from given force constants (6 atoms): 1 s on 4 vCPUs (AMD EPYC).", "phonopy, phonon dispersion from given force constants (6 atoms): 1 s on 4 vCPUs (AMD EPYC).", "Together these used 8.8 vCPU-hours."]}}